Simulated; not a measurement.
{"formula": "La2O3", "space_group": "R-3c", "property": "refractive index and optical absorption", "method": {"name": "r²SCAN by independent particles, moved to HSE06's gap, without excitons, local fields, phonons or spin–orbit coupling", "program": "dft", "known_error": "In our tests on 54 crystals with direct gaps over 1.2 eV, it missed the refractive index measured below the gap by 3% on average, while Abbe numbers were about a quarter too high, and absorption near the edge was often only half the measured."}, "notes": ["r²SCAN misplaces the f levels of La, so the transitions from or to them are unreliable.", "Coordinates of k are in the reciprocal axes of the conventional cell.", "The remaining notes are on the crystal's structure and ground state.", "The gap in r²SCAN is typically 20 to 30% too narrow, by our tests."], "values": {"refractive_index_at_long_wavelengths": 1.99, "electronic_permittivity": 3.95, "refractive_index_at_589_nm": 2.03, "refractive_index_at_589_nm_by_polarisation": {"across c": 2.04, "along c": 2.01}, "birefringence_at_long_wavelengths": 0.027, "birefringence_at_589_nm": 0.027, "abbe_number": 36, "onset_of_direct_absorption_at_1_per_μm_eV": 5.5, "onset_above_band_gap_eV": 0.35, "onset_of_direct_absorption_at_10_per_μm_eV": 5.94, "direct_absorption_at_589_nm_per_μm": 0, "efficiency_of_an_ideal_solar_cell_0.5_μm_thick_by_direct_absorption_percent": 0.0}, "measured": ["Measured on La2O3 (P-3m1): electronic permittivity 4 (refractive index squared).", "Measured on La2O3 (P-3m1): refractive index 2.03 (at 589 nm, only one index listed).", "Measured on La2O3 (phase not stated): refractive index 1.88 (at 525 nm, approximate, for 500-550 nm).", "Measured on La2O3 (P-3m1): refractive index 2.", "Measured on La2O3 (P-3m1): refractive index 1.89 (at 2000 nm)."], "structure": {"cell": {"a": 6.251, "c": 15.628}, "sites": [["La", "12c", 0, 0, 0.1374], ["O", "18e", 0.2856, 0, 0.25]], "relaxed_in": "r²SCAN", "starting_structure": "a calculated one from the Alexandria database"}, "ground_state": {"method": "r²SCAN", "program": "dft", "energy_above_hull_meV_per_atom": 51, "magnetic_order": "none"}, "notes_on_the_results": {"notes": ["Every transition is moved up by 0.99 eV, which makes the least direct gap 5.48 eV, as in HSE06. The band gap in HSE06 is 5.16 eV, and without phonons nothing is absorbed between the two.", "The transition across r²SCAN's least direct gap, at a point near k = (0.1, 0.05, 0.04), is weak: its Kane energy 2|p|²/m is 0.27 eV, as a mean over polarisations (0.11 across c and 0.58 along c). The first transition at that point whose mean Kane energy is 1 eV or more lies 0.31 eV higher.", "Some polarisation reaches 1 per μm at 5.48 eV, and at 5.61 eV all of them do, a spread of 0.13 eV. By axis, it is first reached at 5.61 eV across c and 5.48 eV along c. In between, the strongest absorption falls back to 2.0 per μm, at 5.61 eV.", "Up to 12 eV, the mean ε₂, smoothed, has peaks of 6.0 at 7.6 eV and 6.1 at 9.8 eV.", "The onsets share the error of HSE06's gap. In our tests on crystals other than halides to which it gave 4 to 6 eV, HSE06 missed 14 measured band gaps by 0.4 eV on average, nearly always too narrow, and 28 edges of absorption by as much, either way.", "The remaining notes are on the crystal's structure and ground state.", "The crystal lies 51 meV per atom above another structure of this formula, one from the Materials Project in space group P-3m1."]}, "run_times": {"this_property": ["HSE06 single point with band energies (10 atoms, 3×3×3 k-mesh, bands at 8 k-points): 16 s on 16 vCPUs (AMD EPYC).", "r²SCAN single point with independent-particle optics, 2 runs (10 atoms, 98 k-points): 11 s (1 k-point for the optics, 68 empty bands) and 3.7 min (84 empty bands) on 4 vCPUs (AMD EPYC).", "Together these used 20 vCPU-minutes."]}}